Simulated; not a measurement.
{"property": "migration barrier of a dopant or an impurity", "host": "TiO2", "host_structure": "anatase", "guest": "He", "defect": "interstitial He", "charge": 0, "unpaired_electrons": 0, "choice_of_charge": "Only this charge was tried. It needn't be the stable one at a given Fermi level.", "definition": "The highest point of the lowest path that was found on which the guest can travel without end in at least one direction, counted from the defect's lowest form (a form is a relaxed local minimum), at a fixed charge and spin. As for diffusion in equilibrium, the path needn't pass through that form, though a guest that starts there has to get out of it first. The guest may take a host atom's site while that atom stays beside it (within 3.3 Å for the lowest form, unless the path has a lower one, and about 4.7 Å on the way, or 0.3 Å more in the larger cell). It leaves out the energy to form the defect, and any trapping at others.", "method": "Plane-wave PAW DFT in our DFT code, on the host's r²SCAN lattice, with the supercell fixed and all atoms free. Forms were relaxed from many starts and joined by climbing-image elastic bands, in r²SCAN at 420 eV, in 96 sites with one mean-value k-point. The search then went on from its low forms and hops in 216 sites with one mean-value k-point. In all it took 47 relaxations and 20 bands in r²SCAN. r²SCAN's barrier is from single points on the deciding structures, at 520 eV with 2×2×2 k-points. HSE06's adds to each of those the change from r²SCAN to HSE06 in the 96-site cell, where both relaxed the forms and the bands. HSE06 had no search of its own. The barrier has no spin polarisation. Single points at 420 eV, with the searches' k-points, then tested the lowest form and the highest saddle against r²SCAN's triplet and, if that lay under 2.5 eV above, against a start with opposite spins. Warnings about magnetism can come from those. There is no zero-point, thermal, spin–orbit or added dispersion term.", "known_errors": "Against measured barriers of interstitials, r²SCAN missed 13 in covalent semiconductors, mostly silicon, by 0.11 eV on average (at worst 0.75 too low); 5 of H, Li and He in TiO₂, SnO₂ and In₂O₃ by 0.42 eV on average (at worst 1.15 too low); and 10 loosely measured ones, most in nitrides, by 0.43 eV on average (at worst 1.15 too low). HSE06 did about as well. None was of a halogen or in HfO₂, ZrO₂ or Al₂O₃, and a measured barrier can include trapping or be along a harder direction. The search can miss a lower form or path. A second one, with other random starts and twice the effort, moved 3 of 97 barriers by over 0.1 eV. VASP, on the same structures, came within 0.02 eV of 18 r²SCAN barriers of closed-shell defects in hosts with a gap, on average, and 0.11 at worst.", "migration_barrier_eV": {"r2SCAN": 0.2, "HSE06": 0.18}, "r2SCAN_barrier_is_for_travel": "in all three dimensions", "directions": {"about": "These are r²SCAN's as relaxed, and those by extent count from form A. Directions and planes are in the conventional cell, and stand for their equivalents, which together may span more dimensions than one path does. All but the lowest had a lighter search, and so are upper bounds.", "r2SCAN_barriers_by_extent_of_travel_eV": {"in all three dimensions": 0.2}}, "path": {"about": "Structures and energies here are r²SCAN's as relaxed, before the final single points, and energies count from form A. A letter stands for all of a form's copies by symmetry, and a hop may be taken either way. Up to five of the lowest forms are listed, with those on the path. Other atoms than those named may lie well off their sites.", "forms": {"A": {"r2SCAN_energy_eV": 0.0, "is": "He between the sites. Nearest to the guest are 5 O at 2.11 to 2.20 Å and 2 Ti at 2.58 Å."}}, "hops": [{"hop": 1, "between": ["A", "A"], "largest_moves": "He by 2.1 Å", "r2SCAN_energies_along_it_eV": [0.0, 0.12, 0.2, 0.17, 0.06, 0.0], "is_the_highest": true}], "a_sequence_of_hops_that_repeats": [1], "at_the_highest_saddle": "Nearest to the guest are 2 O at 2.03 Å, 4 O at 2.27 Å and 4 Ti at 2.47 Å."}, "r2SCAN_as_relaxed_by_sites_in_the_supercell_eV": {"96": 0.2, "216": 0.2, "96, for the larger cell's form and saddle": 0.2}, "structures": {"about": "The cells are the host's r²SCAN ones. The atoms are those within 4.5 Å of the guest, in Å from it, as r²SCAN relaxed them. The saddle needn't lie beside the lowest form.", "space_group": "I4_1/amd (141)", "conventional_cell_ang": [[3.778, 0.0, 0.0], [0.0, 3.778, 0.0], [0.0, 0.0, 9.583]], "supercell_ang": [[0.0, 11.334, -9.583], [-11.334, 0.0, -9.583], [-11.334, 0.0, 9.583]], "lowest_form": ["He 0.00 0.00 0.00", "O -2.09 0.00 -0.30", "O 2.09 0.00 -0.30", "O 0.00 -0.01 2.17", "O 0.00 -1.89 -1.12", "O 0.00 1.89 -1.12", "Ti -1.92 0.00 1.72", "Ti 1.92 0.00 1.72", "Ti -1.91 1.88 -0.71", "Ti 1.92 1.88 -0.71", "Ti -1.91 -1.88 -0.71", "Ti 1.92 -1.88 -0.71", "O -1.85 1.87 1.28", "O 1.85 1.87 1.28", "O -1.84 -1.88 1.28", "O 1.85 -1.88 1.28", "O 0.00 0.00 -3.51", "Ti 0.00 1.89 -3.09", "Ti 0.00 -1.89 -3.09", "O -1.89 1.87 -2.69", "O 1.90 1.87 -2.69", "O -1.90 -1.88 -2.69", "O 1.90 -1.88 -2.69", "Ti 0.00 0.00 4.09", "O -1.90 0.00 3.70", "O 1.91 0.00 3.70", "O -1.90 3.77 -0.29", "O 1.90 3.77 -0.29", "O -1.90 -3.78 -0.29", "O 1.90 -3.78 -0.29", "O 0.00 3.78 2.11", "O -3.78 0.00 2.12", "O 0.00 -3.79 2.11", "O 3.79 0.00 2.12", "O -3.79 1.94 -1.12", "O 3.80 1.94 -1.12", "O -3.79 -1.95 -1.12", "O 3.80 -1.95 -1.12"], "highest_saddle": ["He 0.00 0.00 0.00", "O -1.09 0.00 -1.71", "O 1.09 0.00 1.71", "O -0.93 -1.91 0.80", "O -0.93 1.91 0.80", "O 0.93 1.91 -0.80", "O 0.93 -1.91 -0.80", "Ti -0.95 -1.92 -1.23", "Ti -0.95 1.92 -1.23", "Ti 0.96 1.92 1.23", "Ti 0.96 -1.92 1.23", "O -2.81 0.00 1.61", "O 2.81 0.00 -1.61", "O -2.83 1.91 -0.78", "O -2.83 -1.91 -0.78", "O 2.83 -1.91 0.78", "O 2.83 1.91 0.78", "Ti -2.81 -1.89 1.20", "Ti -2.81 1.89 1.20", "Ti 2.81 1.89 -1.20", "Ti 2.81 -1.89 -1.20", "Ti 0.96 0.00 3.61", "Ti -0.96 0.00 -3.61", "O 0.92 -1.91 3.21", "O 0.92 1.91 3.21", "O -0.92 1.91 -3.21", "O -0.92 -1.91 -3.21", "O -0.94 0.00 4.02", "O 0.94 0.00 -4.02", "O -0.96 3.78 -1.62", "O 0.96 -3.78 1.62", "O -0.96 -3.78 -1.62", "O 0.96 3.78 1.62"]}, "warnings_in_any_run_including_those_set_aside": {"cutoff_below_recommended": "The cutoff of 420 eV is below the recommended 700 eV.", "lost_moment": "An atom or the cell lost its initial magnetic moment."}, "run_times": ["a first look at one charge, with several r²SCAN relaxations side by side, in our DFT code (97 atoms): 245 s on 16 vCPUs (AMD EPYC).", "a stretch of the search, which is many r²SCAN relaxations and elastic bands, in our DFT code, 2 runs (97 to 217 atoms): 1,407 to 2,282 s each on 16 vCPUs (AMD EPYC).", "r²SCAN single point, in our DFT code, 2 runs (97 atoms): 21 to 26 s each on 16 vCPUs (AMD EPYC).", "r²SCAN single point, at the higher cutoff and on the finer mesh, in our DFT code, 2 runs (217 atoms): 220 to 236 s each on 16 vCPUs (AMD EPYC).", "relaxations in r²SCAN and then in HSE06, in our DFT code (97 atoms): 240 s on 16 vCPUs (AMD EPYC).", "elastic bands in r²SCAN and then in HSE06, with their ends' relaxations, in our DFT code (97 atoms): 562 s on 16 vCPUs (AMD EPYC).", "HSE06 single point, in our DFT code (97 atoms): 205 s on 16 vCPUs (AMD EPYC).", "r²SCAN single points that test a closed shell against spin-polarised states, in our DFT code, 3 runs (97 to 217 atoms): 40 to 312 s each on 16 vCPUs (AMD EPYC)."]}